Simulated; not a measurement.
{"formula": "LiTaO3", "space_group": "R3c", "property": "a dopant's or impurity's charge states, levels and formation energy", "of": {"defect": "Na on Li's site"}, "series": ["Guests on Li's site in LiTaO3 (R3c)", "Na on Li's site in different crystals"], "results": {"r²SCAN": {"method": {"name": "r²SCAN supercell at one k-point, searched from several starting structures in PBEsol, corrected for its size, and set against HSE06's band edges, with the energies of the states that are stable or nearly so from a larger supercell of 190 atoms", "program": "VASP 6.6.1 for the supercells and the alignment of the band edges, and our DFT code for the host's permittivities, gap in HSE06 and competing phases, with our own scripts for the search, the relaxations and the size correction", "known_error": "As it's run here, against 16 measured levels of s and p elements on a site (12 in Si or Ge), this method was 0.09 eV off on average, or 7% of the gap (34% at worst), where guessing mid-gap is 31% off. That passed our mark. It gave no value for 2 more. The tests of the method as it's run here weren't blind: the calculation, and our rules for which values count, were refined after results on those cases had been seen, though nothing was fitted to them. Localised holes have come out as much as 0.8 eV too deep, which for Zn in Ga₂O₃ was 108% of the measured depth. Formation energies were checked only for 8 interstitial 3d metals in Si, and were 0.43 eV (16%) from measured ones on average, and mostly too low.", "formation_energies": "They are VASP's, all raised by 0.02 eV, which is our DFT code's difference from it on single points at a charge of 0, each with its own elements. That is because VASP's PAW files here are lighter. At a charge of +4 the shifted energy still lies about 0.14 eV above our DFT code's."}, "values": {"host_band_gap_in_HSE06_eV": 5.44, "stable_charges": null, "transition_levels": [{"charges": "+2/+1", "above_valence_band_eV": null, "below_conduction_band_eV": null}, {"charges": "+1/0", "above_valence_band_eV": null, "below_conduction_band_eV": null}], "formation_energy_with_fermi_level_at_valence_band_top_eV": {"+2": null, "+1": null, "0": 0.48}, "formation_energy_with_fermi_level_in_mid_gap_eV": 0.48, "growth_for_these_energies": {"favours_the_defect": "most", "chemical_potentials_from_elements_at_0_K_eV": {"Na": -2.99, "Li": -3.23}, "in_equilibrium_with": ["solid NaTaO₃ from the Materials Project"]}, "unpaired_electrons": {"+2": 0, "+1": 1, "0": 0}}, "bader_charges": {"method": "Bader's partition of r²SCAN's density in our DFT code, on VASP's structures and spins, in units of e. They are usually much smaller than formal charges.", "by_the_cell's_charge": {"+4": {"guest": 0.87, "atom_that_it_replaces": 0.91, "nearest_neighbours": [{"element": "O", "count": 7, "mean_charge": -1.06, "in_the_perfect_crystal": -1.32}]}, "+3": {"guest": 0.88, "atom_that_it_replaces": 0.91, "nearest_neighbours": [{"element": "O", "count": 6, "mean_charge": -1.16, "in_the_perfect_crystal": -1.32}]}, "0": {"guest": 0.86, "atom_that_it_replaces": 0.91, "nearest_neighbours": [{"element": "O", "count": 6, "mean_charge": -1.31, "in_the_perfect_crystal": -1.32}]}}}, "second_code": {"method": "Our DFT code repeated the stable states in r²SCAN as single points on VASP's structures and spins, with its own PAW files and its own energies of the elements. It then searched each for a lower electronic state, with the spin free and the atoms held. The structures, the band edges, any change in a larger supercell and any hydrogen-like estimate are taken from the first calculation, so those aren't checked. For a localised carrier only the closed shell at its structure was repeated, since its energy is taken from that.", "formation_energy_from_the_elements_in_mid_gap": {"VASP_eV": 0.71, "dft_eV": 0.73, "difference_as_percent": 2.4}, "search_by_charge": {"+4": "It found no state more than 0.05 eV lower.", "+3": "It found no state more than 0.05 eV lower.", "0": "It found no state more than 0.05 eV lower."}}}, "HSE06": {"method": {"name": "HSE06 supercell at one k-point, with the atoms relaxed from where r²SCAN left them after a search in PBEsol, and corrected for its size, with r²SCAN's changes of energy in a larger supercell of 190 atoms", "program": "Our DFT code, after the semilocal runs in VASP 6.6.1, with our own scripts for the search, the relaxations and the size correction", "known_error": "As it's run here, against 18 measured levels of s and p elements on a site (13 in Si or Ge), this method was 0.08 eV off on average, or 9% of the gap (36% at worst), and mostly too high, where guessing mid-gap is 32% off. That passed our mark. The tests of the method as it's run here weren't blind: the calculation, and our rules for which values count, were refined after results on those cases had been seen, though nothing was fitted to them. It usually binds a localised hole less deeply than the study in r²SCAN does."}, "values": {"host_band_gap_eV": 5.43, "stable_charges": null, "transition_levels": [{"charges": "+3/0", "above_valence_band_eV": null, "below_conduction_band_eV": null}]}}, "DD-RSH-CAM": {"method": {"name": "DD-RSH-CAM supercell at one k-point, with the atoms relaxed from where r²SCAN left them after a search in PBEsol, and corrected for its size, with r²SCAN's changes of energy in a larger supercell of 190 atoms", "program": "Our DFT code, after the semilocal runs in VASP 6.6.1, with our own scripts for the search, the relaxations and the size correction", "known_error": "As it's run here, against 16 measured levels of s and p elements on a site (13 in Si or Ge), this method was 0.10 eV off on average, or 10% of the gap (42% at worst), and mostly too high, where guessing mid-gap is 31% off. That passed our mark. It gave no value for 2 more. The tests of the method as it's run here weren't blind: the calculation, and our rules for which values count, were refined after results on those cases had been seen, though nothing was fitted to them. Localised holes have come out over 1 eV too deep, which for Li in MgO is over 150% of the measured depth."}, "values": {"host_band_gap_eV": 6.54, "stable_charges": null, "transition_levels": [{"charges": "+3/0", "above_valence_band_eV": null, "below_conduction_band_eV": null}]}}}, "agreement": "No functional gave this defect settled charges or levels, so there are none to compare.", "formation_energy_from_the_elements_in_mid_gap": {"about": "The guest comes from its element at 0 K, and any atom that it replaces returns to its own, so no compound limits their chemical potentials. The Fermi level is in the middle of HSE06's gap, and each method has its own lowest charge there. The elements have r²SCAN's structures and magnetic orders in each method, but for weak moments and moves worth under 0.05 eV, and any change that r²SCAN found in a larger supercell is added in each. Unless it's noted otherwise, the r²SCAN and rev-vdW-DF2 values are VASP's, shifted by our DFT code's difference from it on single points in r²SCAN. The HSE06 value comes from the same code and supercells as its levels, with no dispersion forces. The rev-vdW-DF2 value comes from single points in VASP on r²SCAN's structures and spins, at each charge within 0.5 eV of the lowest in r²SCAN. HSE06's and rev-vdW-DF2's formation energies haven't been checked against measurements.", "r²SCAN": {"program": "VASP, shifted towards our DFT code", "charge": 0, "energy_eV": 0.73}, "HSE06": {"program": "our DFT code", "charge": 0, "energy_eV": 0.82, "by_charge_with_fermi_level_at_valence_band_top_eV": {"0": 0.82}}, "rev-vdW-DF2": {"program": "VASP, shifted towards our DFT code", "charge": 0, "energy_eV": 0.91}, "agreement": {"on_the_sign": "they agree", "spread_eV": 0.18, "spread_as_percent_of_the_mean_size": 22}}, "explaining_quantities": {"about": "These are for the first supercell, and the charges that came out stable, except those whose energy is only an estimate. Each functional relaxes from the last one's structure, and stops once it's predicted to gain under 8 meV more (16 in r²SCAN, after its first step), so distances may be a few hundredths of an Å off its own minimum, or still the last one's. One k-point can split bonds that should be equal, by as much as 6% for a soft centre in a narrow gap, and so a splitting of that size doesn't show a real distortion. A guest's move off its site may be false too. Orbitals are Kohn–Sham ones at the supercell's one k-point, which misses the band edges, and count from that functional's own valence-band top with no correction for the cell's charge, so they aren't transition levels. The nearest atoms needn't all be bonded.", "host_band_edges_on_r²SCAN's_structure_with_the_mean_potentials_aligned": {"r²SCAN": {"valence_band_top_eV": 0.0, "conduction_band_bottom_eV": 4.33}, "HSE06": {"valence_band_top_eV": -0.72, "conduction_band_bottom_eV": 4.71}}, "host_static_permittivity_in_r²SCAN_principal_values": [34.2, 39.5, 39.5], "r²SCAN": {"moments_and_shares": "within VASP's atomic spheres", "nearest_atoms_of_the_replaced_atom_Å": {"O": [2.03, 2.03, 2.03, 2.27, 2.28, 2.28]}, "by_charge": {"+4": {"is_settled": false, "nearest_atoms_Å": {"O": [2.14, 2.14, 2.15, 2.23, 2.35, 2.37, 2.4]}, "guest_off_its_site_Å": 1.18, "largest_move_of_a_host_atom_Å": 1.67, "the_cell's_moment_μB": 0, "highest_filled_orbital": {"eV": 0.01, "percent_on_the_guest": 0}, "lowest_empty_orbital": {"eV": 3.2, "percent_on_the_guest": 0}}, "+3": {"is_settled": false, "nearest_atoms_Å": {"O": [2.12, 2.15, 2.19, 2.55, 2.57, 2.58, 2.59]}, "guest_off_its_site_Å": 0.87, "largest_move_of_a_host_atom_Å": 1.05, "the_cell's_moment_μB": 1, "moment_on_the_guest_μB": 0.0, "highest_filled_orbital": {"eV": 0.1, "percent_on_the_guest": 0}, "lowest_empty_orbital": {"eV": 0.84, "percent_on_the_guest": 1}}, "+1": {"is_settled": false, "nearest_atoms_Å": {"O": [2.14, 2.16, 2.16, 2.37, 2.39, 2.49]}, "guest_off_its_site_Å": 0.17, "largest_move_of_a_host_atom_Å": 0.25, "percent_of_the_trapped_carrier_on_the_guest": 0}, "0": {"is_settled": false, "no_atom_moved_in_this_functional": true, "nearest_atoms_Å": {"O": [2.15, 2.15, 2.15, 2.36, 2.37, 2.37]}, "guest_off_its_site_Å": 0.12, "largest_move_of_a_host_atom_Å": 0.15, "the_cell's_moment_μB": 0, "highest_filled_orbital": {"eV": -0.03, "percent_on_the_guest": 0}, "lowest_empty_orbital": {"eV": 4.47, "percent_on_the_guest": 0}}}}, "HSE06": {"moments_and_shares": "Hirshfeld's and Voronoi's, in our DFT code", "nearest_atoms_of_the_replaced_atom_Å": {"O": [2.04, 2.04, 2.05, 2.28, 2.28, 2.29]}, "by_charge": {"+4": {"is_settled": false, "nearest_atoms_Å": {"O": [2.13, 2.14, 2.15, 2.24, 2.36, 2.39, 2.41]}, "guest_off_its_site_Å": 1.14, "largest_move_of_a_host_atom_Å": 1.66, "the_cell's_moment_μB": 0, "highest_filled_orbital": {"eV": 0.06, "percent_on_the_guest": 0}, "lowest_empty_orbital": {"eV": 5.18, "percent_on_the_guest": 0}}, "+3": {"is_settled": false, "nearest_atoms_Å": {"O": [2.12, 2.15, 2.2, 2.51, 2.55, 2.55, 2.6]}, "guest_off_its_site_Å": 0.89, "largest_move_of_a_host_atom_Å": 1.09, "the_cell's_moment_μB": 1, "moment_on_the_guest_μB": 0.01, "highest_filled_orbital": {"eV": 0.09, "percent_on_the_guest": 0}, "lowest_empty_orbital": {"eV": 2.64, "percent_on_the_guest": 2}}, "0": {"is_settled": false, "nearest_atoms_Å": {"O": [2.16, 2.16, 2.17, 2.39, 2.39, 2.39]}, "guest_off_its_site_Å": 0.13, "largest_move_of_a_host_atom_Å": 0.16, "the_cell's_moment_μB": 0, "highest_filled_orbital": {"eV": -0.04, "percent_on_the_guest": 0}, "lowest_empty_orbital": {"eV": 5.63, "percent_on_the_guest": 0}}}}, "DD-RSH-CAM": {"moments_and_shares": "Hirshfeld's and Voronoi's, in our DFT code", "nearest_atoms_of_the_replaced_atom_Å": {"O": [2.06, 2.06, 2.06, 2.28, 2.29, 2.3]}, "by_charge": {"+4": {"is_settled": false, "nearest_atoms_Å": {"O": [2.12, 2.14, 2.15, 2.25, 2.34, 2.38, 2.42]}, "guest_off_its_site_Å": 1.12, "largest_move_of_a_host_atom_Å": 1.65, "the_cell's_moment_μB": 0, "highest_filled_orbital": {"eV": 0.07, "percent_on_the_guest": 0}, "lowest_empty_orbital": {"eV": 6.46, "percent_on_the_guest": 0}}, "+3": {"is_settled": false, "nearest_atoms_Å": {"O": [2.12, 2.16, 2.2, 2.48, 2.54, 2.55, 2.6]}, "guest_off_its_site_Å": 0.88, "largest_move_of_a_host_atom_Å": 1.1, "the_cell's_moment_μB": 1, "moment_on_the_guest_μB": 0.01, "highest_filled_orbital": {"eV": 0.12, "percent_on_the_guest": 0}, "lowest_empty_orbital": {"eV": 4.4, "percent_on_the_guest": 2}}, "0": {"is_settled": false, "nearest_atoms_Å": {"O": [2.17, 2.17, 2.17, 2.39, 2.39, 2.39]}, "guest_off_its_site_Å": 0.12, "largest_move_of_a_host_atom_Å": 0.15, "the_cell's_moment_μB": 0, "highest_filled_orbital": {"eV": -0.04, "percent_on_the_guest": 0}, "lowest_empty_orbital": {"eV": 6.75, "percent_on_the_guest": 0}}}}}, "structure": {"host": {"relaxed_in": "r²SCAN", "relaxed_by": "our DFT code", "cell": {"a": 5.137, "c": 13.801}, "sites": [["Li", "6a", 0, 0, 0], ["Ta", "6a", 0, 0, 0.2171], ["O", "18b", 0.0471, 0.3436, 0.286]], "starting_structure": "a measured one from the Crystallography Open Database"}, "defect_in_r²SCAN": {"supercell_vectors_Å": [[5.137, -8.898, 0.0], [-5.137, -8.898, 0.0], [-5.137, -2.966, -9.201]], "the_16_nearest_atoms_from_the_guest_by_charge_Å": {"+4, not settled": [["O", 2.08, 0.05, 0.48], ["O", -0.61, -0.8, 1.89], ["O", -1.15, 1.75, 0.5], ["O", -1.15, -1.71, 0.85], ["O", 0.6, 1.47, -1.73], ["O", -1.62, -0.31, -1.71], ["O", 0.98, -1.32, -1.74], ["Ta", -0.01, 0.0, -2.82], ["Ta", 2.57, -1.56, -0.44], ["Ta", -0.03, 3.0, -0.48], ["Li", 2.49, 1.38, -1.13], ["O", 1.44, -2.66, 0.74], ["O", 1.52, 2.68, 0.62], ["O", -1.61, -0.12, 2.7], ["O", 0.87, 1.07, 2.85], ["Li", -2.49, 1.43, -1.34]], "+3, not settled": [["O", -1.14, 1.78, 0.13], ["O", -0.92, -1.94, 0.15], ["O", 1.82, -0.66, 1.01], ["O", -1.55, -0.25, -2.01], ["O", 1.09, -1.29, -1.94], ["O", 0.7, 1.44, -2.02], ["O", 1.08, -1.31, 1.96], ["O", -1.4, 0.09, 2.43], ["O", 1.62, 2.51, 0.25], ["Ta", 0.04, -0.02, -3.08], ["Ta", 0.03, 2.97, -0.79], ["O", 1.03, 1.31, 2.62], ["Ta", -2.57, -1.56, -0.79], ["O", -3.14, -0.04, 0.24], ["Li", -2.46, 1.44, -1.44], ["Ta", -2.51, 1.42, 1.55]], "+1, not settled": [["O", -0.97, -1.84, -0.51], ["O", -1.11, 1.77, -0.53], ["O", 2.09, 0.05, -0.53], ["O", 0.97, 1.18, 1.81], ["O", -1.55, 0.19, 1.81], ["O", 0.71, -1.52, 1.84], ["Ta", -2.59, 1.5, 0.86], ["Ta", 2.63, 1.47, 0.84], ["Ta", -0.01, 0.06, 3.18], ["O", 1.62, 2.72, -0.46], ["O", -1.62, -0.22, -2.75], ["O", -3.18, 0.03, -0.47], ["O", 0.65, 1.52, -2.76], ["O", 1.56, -2.79, -0.47], ["O", 1.02, -1.32, -2.77], ["Ta", -0.07, -3.17, 0.72]], "0, not settled": [["O", -1.09, 1.75, -0.58], ["O", -0.98, -1.83, -0.57], ["O", 2.07, 0.07, -0.58], ["O", -1.57, 0.19, 1.76], ["O", 0.95, 1.27, 1.76], ["O", 0.63, -1.46, 1.75], ["Ta", 0.0, -0.01, 3.09], ["Ta", 2.6, 1.49, 0.8], ["Ta", -2.6, 1.5, 0.8], ["Ta", -0.01, -3.01, 0.81], ["O", -3.19, 0.03, -0.53], ["O", 1.63, 2.75, -0.52], ["O", 1.57, -2.79, -0.53], ["O", 1.0, -1.32, -2.81], ["O", -1.64, -0.21, -2.81], ["O", 0.64, 1.52, -2.82]]}}}, "notes": {"on all the methods": ["Charges from +4 to −2 were calculated, in a supercell of 80 atoms whose images lie 10.3 Å apart. There, at one mean-value k-point, away from Γ, VASP relaxed 83 defect structures with PBEsol, and then, with r²SCAN, the best at each charge that the defect held. A relaxation stops, often at its first step in the second functional, once it is predicted to gain under 4 meV more in the first or 8 meV in the second (16 after its first step), and that gain is counted. One that runs out of steps may have up to 50 meV left. The size correction (after Kumagai and Oba) uses a static permittivity of 34 to 39 by axis. Of the structures in PBEsol, 40 began from random distortions, at charges of +4, +3, +2 and 0, and 32 of these came to no usable end. Where PBEsol left other forms near the best there, the lowest few were relaxed in r²SCAN too. Last, four in PBEsol began from the best structure of a nearby charge. That stage found no clearly lower state that is counted. Since the first supercell's size can decide between close structures, one more of them, at a charge of +4, was relaxed in r²SCAN in a larger one too. No clearly lower state came of that.", "An electron that might trap itself beside it wasn't sought.", "This Na has no valence electron left to give once the defect's charge is 0, so at +4 the further holes are on the host's atoms.", "Only the nearest neighbours are listed, so longer bonds may be left out.", "Every value leaves out spin–orbit coupling, which in r²SCAN narrows the host's gap by 0.12 eV (3%).", "The host was relaxed with its symmetry kept. On a coarser k-mesh that both codes took, VASP's gap with the supercell's PAW files differs from our DFT code's in HSE06 by −0.098 eV (−1.8%), and in DD-RSH-CAM by −0.198 eV (−3.0%). The conduction-band bottom is set by our DFT code's gap, so depths below it from VASP's cells would change by as much against VASP's own.", "DD-RSH-CAM's share of exact exchange comes from the electronic permittivity in r²SCAN, and wasn't made self-consistent. Fitted to the screening in the random-phase approximation on r²SCAN's bands, its inverse range is 1.42 Å⁻¹.", "The search can still miss a lower structure. In 91 settled defects of a random sample, twelve further random starting structures at each charge that they held lowered the least energy at some Fermi level by over 0.1 eV in 11, in r²SCAN's first supercell. The median of those falls was 0.4 eV (17% of the gap), and the largest 1.9 eV. Counting unstable charges too, 27 of 424 states fell by over 0.1 eV. This record's values include no such further random structures.", "To scale any error here, 0.1 eV is 1.8% of this crystal's gap in HSE06. The tests and other runs of ours that the methods' notes cite mostly used earlier builds of the programs."], "on r²SCAN": ["Aligned by the mean electrostatic potential, HSE06's valence-band top lies 0.72 eV below r²SCAN's, and its conduction-band bottom 0.38 eV above r²SCAN's, whose gap is 4.33 eV with the supercell's settings. Unless it is said below, a deep level stays put while those edges move, so its depth changes by that edge's shift.", "With r²SCAN, VASP also relaxed the states that are stable or nearly so in a larger supercell, of 190 atoms whose images lie 13.7 Å apart, and corrected them likewise. That changed their energies by +0.07 eV at +4, +0.07 eV at +3, +0.07 eV at +2, −0.01 eV at +1 with the hole trapped and −0.02 eV at 0. The results include those changes, while the structures and the relaxation that follows a capture are the first cell's. Any other charge takes the change of the nearest one that was repeated without a trapped carrier. Counting from the valence-band top, the first cell alone gave (+4/+3) at 0.45 eV; (+3/0) at 0.81 eV. Not all of that is settled.", "At a charge of 0, it has 6 O at 2.15 to 2.37 Å, where Li had 6 O at 2.04 to 2.28 Å. At a charge of +3, with one unpaired electron and 81% of the atoms' spin on two O, it has 6 O at 2.12 to 2.58 Å, where Li had 6 O at 2.04 to 2.28 Å (of which 3 O are now 2.59 to 3.11 Å away), and lies 0.9 Å off the site, and one O atom has moved 1.1 Å off its site, and two O have formed a bond of 1.37 Å. At a charge of +4, it has 7 O at 2.14 to 2.40 Å, where Li had 6 O at 2.04 to 2.28 Å (of which 2 O are now 3.16 Å away), and lies 1.2 Å off the site, and one O atom has moved 1.7 Å towards the defect's site, and two O have formed a bond of 1.46 Å. At a charge of +1 the defect has the localised hole. 76% of its orbital is on one O. The O's 2 bonds to Ta, of 1.92 to 2.07 Å, lengthen by between 0.12 and 0.22 Å, its bond to Li, of 2.03 Å, hardly changes, and its bond to Na, of 2.37 Å, lengthens by 0.12 Å.", "At a charge of +2 it or the atoms near it can rearrange, but the best such structure that was found misses being stable by 0.33 eV where it comes nearest: it has 5 O at 2.09 to 2.39 Å, where Li had 6 O at 2.04 to 2.28 Å (of which 1 O is now 2.73 Å away), and lies 0.5 Å off the site, and 2 O atoms have moved 0.7 to 0.9 Å off their sites, and two O have formed a bond of 1.51 Å.", "The following capture's numbers are only for information, and aren't settled, since the energy of one of its two charges isn't. At a charge of +3 the defect can capture an electron from the conduction-band bottom, which frees 4.33 eV. The atoms then move, by 3.8 amu^½ Å in mass-weighted distance, and give 1.31 eV to phonons, so the emission peaks at 3.02 eV. Of that relaxation, 0.41 eV is the correction for the cell's size, mostly for the ions' polarisation beyond it. The motion and its forces are only those within the cell. By the forces that set off that motion, the phonons' mean energy is 82 meV, and so the Huang–Rhys factor is 16. That makes the band 0.77 eV wide at half its height in the cold, and 0.81 eV at 300 K. The two states' parabolas cross 1.7 eV up, which is the classical barrier to capture without light. Any error in HSE06's gap passes into these energies. This capture is at the level (+3/+2), 1.11 eV above the valence-band top and 4.33 eV below the conduction-band bottom. That isn't among the levels above, since the state at a charge of +2 misses being stable by 0.33 eV where it comes nearest. In that state, it has 5 O at 2.09 to 2.39 Å, where Li had 6 O at 2.04 to 2.28 Å (of which 1 O is now 2.73 Å away), and lies 0.5 Å off the site, and 2 O atoms have moved 0.7 to 0.9 Å off their sites, and two O have formed a bond of 1.51 Å.", "The closed shell at a charge of +2 came out unstable beside a stable open one, from whose structure it may not have been started. So a lower form or spin of it may have been missed, and its energy and levels aren't settled. At a charge of +3, some of the holes are in a bond between the host's own O atoms. In r²SCAN the lowest such bond that we found in the perfect crystal, calculated likewise, has its own level (+2/0) 0.78 eV above the valence-band top. The defect's state in r²SCAN lies about as low as it would with such holes in such bonds far away, so they are taken as the host's, and that method counts no charge from +3 up. A hole traps itself beside it by 0.80 eV, and in the perfect crystal by 0.79 eV, so the defect hardly binds it, and the energy and levels at a charge of +1 aren't counted. Whether a charge more positive than +2 is stable isn't known, since that turns on an energy that this method can't give.", "These numbers aren't settled, and are only for information. The charges that came out stable are +4, +3, +1 and 0. With the Fermi level at the valence-band top, the formation energy came out at −2.31 eV at a charge of +4, −1.86 eV at +3, −0.76 eV at +2 and −0.31 eV at +1. A localised carrier's energy is from an orbital of the distorted cell without it, and moves with its band edge from r²SCAN to HSE06. Counted from the valence-band top, the runs put the level (+4/+3) at 0.45 eV, the level (+3/+1) at 0.77 eV and the level (+1/0) at 0.80 eV.", "O₂ is taken as no richer than at 1000 K and 1 bar, and all else is at 0 K.", "In such a compound of Ta, HSE06's gap may be too wide as well as too narrow, and the levels' depths err with it. The edges' error also passes into the formation energies of charged states, and of those with a shallow or localised carrier.", "The chemical potentials rest on energies at 0 K in r²SCAN, by our DFT code, of the elements, the host and any competing phases, each relaxed within its symmetry and searched for lower magnetic states in small cells. Those phases were picked from lists of known and predicted crystals by earlier calculations and learned potentials' estimates, so one may have been missed. Unmeasured cells that seem to be only the host with a little of the guest weren't counted.", "The formation energy depends only on the difference between the two chemical potentials, and other pairs may give the same.", "Between the charges +4 and +3 this Na's Bader charge changes by only 0.01 e, so the carriers that make that difference probably lie mostly on the host's atoms.", "Between the charges +3 and 0 this Na's Bader charge changes by only 0.02 e, so the carriers that make that difference probably lie mostly on the host's atoms."], "on HSE06": ["Our DFT code then relaxed the perfect cell and five of the defect's structures in HSE06, on the same lattice. The perfect cell's atoms moved by up to 0.02 Å, which gained 0.08 eV, and the defect's structures were given the same moves beforehand. The valence-band top and the gap of 5.43 eV are HSE06's by our DFT code for the crystal's own cell, whose atoms were relaxed likewise, but on a k-mesh and with its symmetry kept. That narrowed the gap by 0.01 eV.", "The study in r²SCAN has these doubts. The closed shell at a charge of +2 came out unstable beside a stable open one, from whose structure it may not have been started. So a lower form or spin of it may have been missed, and its energy and levels aren't settled. At a charge of +3, some of the holes are in a bond between the host's own O atoms. In r²SCAN the lowest such bond that we found in the perfect crystal, calculated likewise, has its own level (+2/0) 0.78 eV above the valence-band top. The defect's state in r²SCAN lies about as low as it would with such holes in such bonds far away, so they are taken as the host's, and that method counts no charge from +3 up. A hole traps itself beside it by 0.80 eV, and in the perfect crystal by 0.79 eV, so the defect hardly binds it, and the energy and levels at a charge of +1 aren't counted. Whether a charge more positive than +2 is stable isn't known, since that turns on an energy that this method can't give. The hybrid started only from its structures, so a level beside a charge of +2 and +1 isn't settled here either.", "At a charge of +4, some of the holes are in a bond between the host's own O atoms. In HSE06 the lowest such bond that we found in the perfect crystal, calculated likewise, has its own level (+2/0) 0.88 eV above the valence-band top. The defect's state in HSE06 lies 0.22 eV higher than it would with such holes in such bonds far away, so they are taken as the host's, and that method counts no charge from +4 up. Whether a charge more positive than +3 is stable isn't known.", "At each structure's end our DFT code searched for a lower electronic state, with the net spin free. The atoms were held in that search, so it can miss a state that is lower only once they have moved. For the states that count it found none more than 0.03 eV lower.", "With r²SCAN, VASP also relaxed the states that are stable or nearly so in a larger supercell, of 190 atoms whose images lie 13.7 Å apart, and corrected them likewise. That changed their energies by +0.07 eV at +4, +0.07 eV at +3, +0.07 eV at +2, −0.01 eV at +1 and −0.02 eV at 0. HSE06 wasn't run in that cell, and its energies at those charges are given the same changes. Any other charge takes the change of the nearest one that was repeated without a trapped carrier. Where its own hole is spread and not trapped, that state takes the change of the one without it.", "As the Fermi level rises through the gap, the defect's charge seems to go from +4 to +3, then 0. (+4/+3) isn't settled, and came out 0.61 eV above the valence-band top and 4.82 eV below the conduction-band bottom. (+3/0) isn't settled, and came out 0.90 eV above the valence-band top and 4.53 eV below the conduction-band bottom. It takes more than one electron at once (negative U), and there the charge +2 lies 0.35 eV higher and +1 lies 0.31 eV higher. No negative state was found to be stable in the gap.", "Counting from the valence-band top, the study from r²SCAN's energies, in HSE06's gap of 5.44 eV on r²SCAN's structure, has (+4/+3) at 0.45 eV; (+3/+1) at 0.77 eV; (+1/0) at 0.80 eV. That study's energy at a charge of +1 isn't plain r²SCAN's, whose self-interaction tends to spread a carrier. The trapped hole's energy is taken from its orbital, as calculated in the same structure without that carrier. Not all of that study's levels are settled.", "At a charge of 0, it has 6 O at 2.16 to 2.39 Å, where Li had 6 O at 2.05 to 2.29 Å. At a charge of +3, with one unpaired electron and 90% of the atoms' spin on two O, it has 6 O at 2.12 to 2.55 Å, where Li had 6 O at 2.05 to 2.29 Å (of which 3 O are now 2.60 to 3.16 Å away), and lies 0.9 Å off the site, and one O atom has moved 1.1 Å off its site, and two O have formed a bond of 1.30 Å. At a charge of +4, it has 7 O at 2.13 to 2.41 Å, where Li had 6 O at 2.05 to 2.29 Å (of which 2 O are now 3.09 to 3.15 Å away), and lies 1.1 Å off the site, and one O atom has moved 1.7 Å towards the defect's site, and two O have formed a bond of 1.41 Å.", "The defect's own relaxation in HSE06 gained 0.10 eV at +4, 0.18 eV at +3, 0.06 eV at +2, 0.02 eV at +1 and 0.01 eV at 0. With self-interaction taken out, the study in r²SCAN traps a hole 0.80 eV from the valence-band top, at a charge of +1. Methods can differ by half an eV or more on such a carrier, even on one structure.", "The following capture's numbers are only for information, and aren't settled, since one of its two states isn't counted as stable. At a charge of +3 the defect can capture an electron from the conduction-band bottom, which frees 4.18 eV. The atoms then move, by 4.0 amu^½ Å in mass-weighted distance, and give 1.65 eV to phonons, so the emission peaks at 2.54 eV. Of that relaxation, 0.43 eV is the correction for the cell's size, mostly for the ions' polarisation beyond it. The motion and its forces are only those within the cell. By the forces that set off that motion, the phonons' mean energy is 101 meV, and so the Huang–Rhys factor is 16. That makes the band 0.96 eV wide at half its height in the cold, and 0.98 eV at 300 K. The two states' parabolas cross 0.98 eV up, which is the classical barrier to capture without light. Any error in HSE06's gap passes into these energies. This capture is at the level (+3/+2), 1.25 eV above the valence-band top and 4.18 eV below the conduction-band bottom. That isn't among the levels above, since the state at a charge of +2 misses being stable by 0.35 eV where it comes nearest. In that state, it has 5 O at 2.10 to 2.45 Å, where Li had 6 O at 2.05 to 2.29 Å (of which 1 O is now 2.79 Å away), and lies 0.5 Å off the site, and 2 O atoms have moved 0.7 to 0.9 Å off their sites, and two O have formed a bond of 1.46 Å.", "In such a compound of Ta, HSE06's gap may be too wide as well as too narrow, and the levels' depths err with it.", "The search can miss holes that are trapped on separate anions, and the hybrid was given a further start for them only where its notes say so, on one choice of atoms. So a state with several holes may lie lower than any here, by some tenths of an eV or more, which would move or add levels on the valence band's side.", "At a charge of +3, some of the holes are in a bond between the host's own O atoms. In HSE06 the lowest such bond that we found in the perfect crystal, calculated likewise, has its own level (+2/0) 0.88 eV above the valence-band top."], "on DD-RSH-CAM": ["Our DFT code then relaxed the perfect cell and five of the defect's structures in DD-RSH-CAM, on the same lattice. The perfect cell's atoms moved by up to 0.04 Å, which gained 0.30 eV, and the defect's structures were given the same moves beforehand. The valence-band top and the gap of 6.54 eV are DD-RSH-CAM's by our DFT code for the crystal's own cell, whose atoms were relaxed likewise, but on a k-mesh and with its symmetry kept. That narrowed the gap by 0.01 eV. DD-RSH-CAM's share of exact exchange falls from 100% at short range to 22% at long range, which is the inverse of the crystal's electronic permittivity, and is half way between at 0.3 Å. Where a band edge is made of d levels whose shell isn't full, DD-RSH-CAM's gap can be far too wide: by 1 to 3 eV in the monoxides from MnO to NiO (Liu et al., 2020, J. Phys.: Condens. Matter 32, 015502). In our tests it is 0.7 eV too wide in TiO₂, whose shell is empty, and in LiCoO₂, whose cobalt has no moment, it is 6.5 eV where HSE06 gives 4.2.", "The study in r²SCAN has these doubts. The closed shell at a charge of +2 came out unstable beside a stable open one, from whose structure it may not have been started. So a lower form or spin of it may have been missed, and its energy and levels aren't settled. At a charge of +3, some of the holes are in a bond between the host's own O atoms. In r²SCAN the lowest such bond that we found in the perfect crystal, calculated likewise, has its own level (+2/0) 0.78 eV above the valence-band top. The defect's state in r²SCAN lies about as low as it would with such holes in such bonds far away, so they are taken as the host's, and that method counts no charge from +3 up. A hole traps itself beside it by 0.80 eV, and in the perfect crystal by 0.79 eV, so the defect hardly binds it, and the energy and levels at a charge of +1 aren't counted. Whether a charge more positive than +2 is stable isn't known, since that turns on an energy that this method can't give. The hybrid started only from its structures, so a level beside a charge of +2 and +1 isn't settled here either.", "At a charge of +4, some of the holes are in a bond between the host's own O atoms. In DD-RSH-CAM the lowest such bond that we found in the perfect crystal, calculated likewise, has its own level (+2/0) 1.66 eV above the valence-band top. The defect's state in DD-RSH-CAM lies 0.09 eV higher than it would with such holes in such bonds far away, so they are taken as the host's, and that method counts no charge from +4 up. Whether a charge more positive than +3 is stable isn't known.", "At each structure's end our DFT code searched for a lower electronic state, with the net spin free. The atoms were held in that search, so it can miss a state that is lower only once they have moved. For the states that count it found none more than 0.03 eV lower.", "With r²SCAN, VASP also relaxed the states that are stable or nearly so in a larger supercell, of 190 atoms whose images lie 13.7 Å apart, and corrected them likewise. That changed their energies by +0.07 eV at +4, +0.07 eV at +3, +0.07 eV at +2, −0.01 eV at +1 and −0.02 eV at 0. DD-RSH-CAM wasn't run in that cell, and its energies at those charges are given the same changes. Any other charge takes the change of the nearest one that was repeated without a trapped carrier. Where its own hole is spread and not trapped, that state takes the change of the one without it.", "As the Fermi level rises through the gap, the defect's charge seems to go from +4 to +3, then 0. (+4/+3) isn't settled, and came out 1.41 eV above the valence-band top and 5.13 eV below the conduction-band bottom. (+3/0) isn't settled, and came out 1.71 eV above the valence-band top and 4.83 eV below the conduction-band bottom. It takes more than one electron at once (negative U), and there the charge +2 lies 0.45 eV higher and +1 lies 0.10 eV higher. No negative state was found to be stable in the gap.", "Counting from the valence-band top, the study from r²SCAN's energies, in HSE06's gap of 5.4 eV, has (+4/+3) at 0.45 eV; (+3/+1) at 0.77 eV; (+1/0) at 0.80 eV. That puts (+4/+3) 4.99 eV, (+3/+1) 4.66 eV and (+1/0) 4.64 eV below HSE06's conduction-band bottom. That study's energy at a charge of +1 isn't plain r²SCAN's, whose self-interaction tends to spread a carrier. The trapped hole's energy is taken from its orbital, as calculated in the same structure without that carrier. Not all of that study's levels are settled.", "At a charge of 0, it has 6 O at 2.17 to 2.39 Å, where Li had 6 O at 2.06 to 2.29 Å. At a charge of +3, with one unpaired electron and 94% of the atoms' spin on two O, it has 6 O at 2.12 to 2.55 Å, where Li had 6 O at 2.06 to 2.29 Å (of which 3 O are now 2.60 to 3.20 Å away), and lies 0.9 Å off the site, and one O atom has moved 1.1 Å off its site, and two O have formed a bond of 1.29 Å. At a charge of +4, it has 7 O at 2.12 to 2.42 Å, where Li had 6 O at 2.06 to 2.29 Å (of which 2 O are now 3.07 to 3.15 Å away), and lies 1.1 Å off the site, and one O atom has moved 1.7 Å towards the defect's site, and two O have formed a bond of 1.39 Å.", "At a charge of +2 it can rearrange, but the best such structure that was found misses being stable by 0.45 eV where it comes nearest: it has 5 O at 2.09 to 2.44 Å, where Li had 6 O at 2.06 to 2.29 Å (of which 1 O is now 2.81 Å away), and lies 0.5 Å off the site, and 2 O atoms have moved 0.8 to 0.9 Å off their sites, and two O have formed a bond of 1.44 Å.", "The defect's own relaxation in DD-RSH-CAM gained 0.24 eV at +4, 0.40 eV at +3, 0.14 eV at +2, 0.05 eV at +1 and 0.01 eV at 0. With self-interaction taken out, the study in r²SCAN traps a hole 0.80 eV from the valence-band top, at a charge of +1. Methods can differ by half an eV or more on such a carrier, even on one structure.", "The following capture's numbers are only for information, and aren't settled, since one of its two states isn't counted as stable. At a charge of +3 the defect can capture an electron from the conduction-band bottom, which frees 4.38 eV. The atoms then move, by 4.1 amu^½ Å in mass-weighted distance, and give 1.77 eV to phonons, so the emission peaks at 2.61 eV. Of that relaxation, 0.42 eV is the correction for the cell's size, mostly for the ions' polarisation beyond it. The motion and its forces are only those within the cell. By the forces that set off that motion, the phonons' mean energy is 103 meV, and so the Huang–Rhys factor is 17. That makes the band 1.01 eV wide at half its height in the cold, and 1.03 eV at 300 K. The two states' parabolas cross 0.96 eV up, which is the classical barrier to capture without light. Any error in DD-RSH-CAM's gap passes into these energies. This capture is at the level (+3/+2), 2.16 eV above the valence-band top and 4.38 eV below the conduction-band bottom. That isn't among the levels above, since the state at a charge of +2 misses being stable by 0.45 eV where it comes nearest. In that state, it has 5 O at 2.09 to 2.44 Å, where Li had 6 O at 2.06 to 2.29 Å (of which 1 O is now 2.81 Å away), and lies 0.5 Å off the site, and 2 O atoms have moved 0.8 to 0.9 Å off their sites, and two O have formed a bond of 1.44 Å.", "The search can miss holes that are trapped on separate anions, and the hybrid was given a further start for them only where its notes say so, on one choice of atoms. So a state with several holes may lie lower than any here, by some tenths of an eV or more, which would move or add levels on the valence band's side.", "At a charge of +3, some of the holes are in a bond between the host's own O atoms. In DD-RSH-CAM the lowest such bond that we found in the perfect crystal, calculated likewise, has its own level (+2/0) 1.66 eV above the valence-band top."]}, "run_times": ["HSE06 single point, with a search for lower states, in our DFT code, 2 runs (80 atoms): 381 to 482 s each on 8 vCPUs (AMD EPYC, Intel Xeon).", "HSE06 relaxation, with a search for lower states, in our DFT code, 6 runs (80 atoms): 239 to 2,023 s each on 8 vCPUs (AMD EPYC, Intel Xeon).", "HSE06 band edges of the host in our DFT code (10 atoms): 16 s on 16 vCPUs (AMD EPYC).", "HSE06 relaxation of the host's own cell in our DFT code (10 atoms): 72 s on 8 vCPUs (Intel Xeon).", "HSE06 band edges of the host in our DFT code (10 atoms): 183 s on 8 vCPUs (Intel Xeon).", "DD-RSH-CAM single point, with a search for lower states, in our DFT code, 2 runs (80 atoms): 613 to 641 s each on 8 vCPUs (AMD EPYC, Intel Xeon).", "DD-RSH-CAM relaxation, with a search for lower states, in our DFT code, 6 runs (80 atoms): 610 to 1,926 s each on 8 vCPUs (AMD EPYC).", "DD-RSH-CAM band edges of the host in our DFT code (10 atoms): 32 s on 16 vCPUs (AMD EPYC).", "DD-RSH-CAM relaxation of the host's own cell in our DFT code (10 atoms): 115 s on 8 vCPUs (AMD EPYC).", "DD-RSH-CAM band edges of the host in our DFT code (10 atoms): 120 s on 8 vCPUs (AMD EPYC).", "HSE06 single point of a reference in our DFT code, 2 runs (1 atoms): 10 to 18 s each on 8 vCPUs (AMD EPYC).", "r²SCAN single point, with a search for lower states, in our DFT code, 5 runs (80 atoms): 47 to 91 s each on 8 vCPUs (AMD EPYC, Intel Xeon).", "r²SCAN single point of a reference in our DFT code, 2 runs (1 atoms): 3 to 4 s each on 8 vCPUs (AMD EPYC).", "G₀W₀ of the host in our DFT code (10 atoms): 7 s on 16 vCPUs (AMD EPYC).", "G₀W₀ of a doped supercell in our DFT code (80 atoms): 91 s on 16 vCPUs (Intel Xeon)."]}